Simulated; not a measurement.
{"property": "XPS core-level shifts at a defect", "host": "wurtzite GaN", "formula": "GaN", "space_group": "P6_3mc", "defect": "O on a site of N next to Sn on a site of Ga", "symbol": "O_N–Sn_Ga(0)", "charge": 0, "series": ["Core-level shifts of O in wurtzite GaN", "Core-level shifts of Sn in wurtzite GaN", "Core-level shifts of the host's atoms around a guest on a site of N next to Sn on a site of Ga in wurtzite GaN"], "method": "Every value is calculated by DFT, and not measured, in the plane-wave PAW program VASP 6.6.1. The cell has 156 sites, on a lattice from r²SCAN in our DFT code, with one mean-value k-point, a cutoff of 410 eV, a finer grid for the density than usual and the PAW files Ga_d_GW, N, O and Sn_d. The start is the lowest state of this charge in an earlier search of many sites, shapes and spins, in r²SCAN and HSE06. Its relaxation is in the meta-GGA r²SCAN, as a closed shell. That state's bonds, charges and core levels are used to choose at most three atoms, within 5.5 Å of the defect. On that structure, r²SCAN, the screened hybrid HSE06 and the GGA PBEsol give each one's binding energy as the difference of two total energies (ΔSCF), without and with a whole core hole. Its electron leaves the cell, the valence electrons relax, and the atoms and the other core electrons are held. The hole has no spin, and there is no spin–orbit coupling. Such an energy holds a constant of the PAW file, so only its shift is given, from a reference in the same supercell. Our own code aligns each cell with the perfect one by its far atoms' core levels, and takes out the potential of a charged defect's images, as Kumagai and Oba's point charges (Phys. Rev. B 89, 195205) in the crystal's calculated static permittivity. Bader charges are from critic2, with the smooth valence density summed in the whole density's basins, so they can differ from all-electron ones. The warm-ups start from neutral atoms' density, which in a charged cell draws a harmless warning from VASP's mixer (BRMIX).", "definitions": "A positive shift is to a higher binding energy. It's that between two peaks of one sample, with one Fermi level, in the limit of few defects. A defect that moves the Fermi level also moves all the peaks together, which isn't counted. A charged defect's own potential is counted, with no screening by free carriers or by a nearby defect of the other sign. The initial-state part is from the Kohn–Sham core level in the ground state, and the screening part is the rest, which is negative where the electrons screen the hole better than at the reference. The final state is the one that an SCF with a closed shell reached, and there are no satellites, widths or intensities. Few atoms lie beside a dilute defect, so a shift doesn't show that its peak could be seen. A small v is a vacancy.", "lab_check": "This method missed its lab check, whose mark was a mean miss of 25%. On 36 shifts of a host's atom with one or two known bonds changed, r²SCAN's mean miss was 0.63 eV, or 56% of the measured shifts' mean size (59% in HSE06 and 52% in PBEsol). Of the 34 that were measured at 0.3 eV or more, it gave 33 the right sign and 1 almost no shift, but it gave the smaller shift of Si–H in silicon the wrong sign. All are lines of O, C, Si, Ge or As, so no metal's line was checked, and none was measured at a lone defect in a bulk crystal. They are of the same bond at a surface, at an interface or in a film, where its strain, screening and charge differ. Our shift was too large in 13 of the 14 where our defect was charged (mostly O–H), and too small in 15 of the 22 where it was neutral. On 6 shifts between two forms of a guest, mostly in heavily doped or implanted samples, r²SCAN's mean miss was 2.55 eV (89%), with every sign right. Most of that miss is from two shifts in SiO₂ between forms of opposite charge, which it made about 2.5 times too large.", "known_error": "In our tests in r²SCAN, a cell about twice as large moved 35 shifts at 16 charged defects by a mean 0.02 eV (1.5% of their mean size) and at most 0.08, and 12 shifts at 6 neutral ones by a mean 0.04 eV (6%) and at most 0.15, at a deep defect in silicon. A cutoff of 600 eV with harder PAW files for the light elements moved 20 shifts by a mean 0.01 eV (0.7%). Like atoms' core levels in the perfect cells differ by up to 0.04 eV, and mostly by under 0.01, so a shift of under 0.1 eV means little. Searching 61 defects again, with three times the random moves, found a lower state at 7 of their 183 stable charges (4%).", "lines": [{"line": "O 1s", "atom": "O1", "which": "the defect's own O", "neighbours_in_r²SCAN": "3 Ga at 1.89 to 1.91 Å", "Bader_charge_in_r²SCAN_e": -1.33, "against": "the line of O_N(+1) in the same crystal", "shift_eV": {"r²SCAN": -2.02, "HSE06": -2.05, "PBEsol": -1.87}, "agreement_between_methods": "The three methods agree on the sign. They span 0.18 eV, or 9% of their mean size.", "parts_in_r²SCAN_eV": {"initial_state": -2.1, "screening": 0.08}, "alignment_and_images_included_in_r²SCAN_eV": -0.24, "reference_sites_in_r²SCAN": [{"neighbours": "4 Ga at 2.03 to 2.04 Å", "Bader_charge_e": -1.32}]}, {"line": "Sn 3d", "atom": "Sn2", "which": "the defect's own Sn", "neighbours_in_r²SCAN": "3 N at 2.14 Å and 1 O at 2.70 Å", "Bader_charge_in_r²SCAN_e": 1.18, "against": "the line of Sn_Ga(+1) in the same crystal", "shift_eV": {"r²SCAN": -1.72, "HSE06": -1.74, "PBEsol": -1.63}, "agreement_between_methods": "The three methods agree on the sign. They span 0.11 eV, or 6% of their mean size.", "parts_in_r²SCAN_eV": {"initial_state": -1.46, "screening": -0.26}, "alignment_and_images_included_in_r²SCAN_eV": -0.33, "reference_sites_in_r²SCAN": [{"neighbours": "4 N at 2.04 to 2.05 Å", "Bader_charge_e": 2.0}]}, {"line": "Ga 2p", "atom": "Ga5", "which": "the Ga whose bonds the defect changes most, or one of several such, which is on or near a site of its own, 1.9 Å from the nearest part of the defect", "neighbours_in_r²SCAN": "1 O at 1.91 Å and 3 N at 1.94 to 1.95 Å", "Bader_charge_in_r²SCAN_e": 1.64, "against": "the line of Ga in the perfect crystal", "shift_eV": {"r²SCAN": 0.18, "HSE06": 0.19, "PBEsol": 0.17}, "agreement_between_methods": "The three methods agree on the sign. They span 0.02 eV, or 11% of their mean size.", "parts_in_r²SCAN_eV": {"initial_state": 0.19, "screening": -0.01}, "alignment_and_images_included_in_r²SCAN_eV": 0.09, "reference_sites_in_r²SCAN": [{"neighbours": "4 N at 1.95 Å", "Bader_charge_e": 1.61}]}], "structure_in_r²SCAN": {"shape": "One O lies 0.90 Å from a 4-fold site of N, with 3 Ga at 1.89 to 1.91 Å. One Sn lies on a 4-fold site of Ga, with 3 N at 2.14 Å and 1 O at 2.70 Å. Those two atoms are 2.70 Å apart.", "largest_force_eV_per_Å": 0.02, "triplet_above_the_closed_shell_at_this_structure_and_k_point_eV": 1.86, "nearest_and_most_shifted_atoms": {"columns": "atom, x, y and z (Å from the defect's middle), Bader charge (e), and initial-state shift (eV; Ga 2p, N 1s, O 1s and Sn 3d) from its own site in the perfect crystal, or for one of the defect's own atoms from its reference", "rows": ["O1 1.085 -0.627 -0.500 -1.33 -2.10", "Sn2 -1.084 0.627 0.500 +1.18 -1.46", "Ga3 0.442 -0.255 -2.233 +1.66 +0.14", "Ga4 2.064 0.685 0.481 +1.64 +0.18", "Ga5 0.435 -2.129 0.481 +1.64 +0.19", "N6 -1.267 2.657 -0.154 -1.61 -0.10", "N7 -2.935 -0.228 -0.155 -1.61 -0.08", "N8 -1.289 0.744 2.631 -1.62 -0.23", "N9 2.020 -3.070 -0.125 -1.60 -0.23", "N10 3.672 -0.212 -0.127 -1.60 -0.22", "N11 2.005 0.726 -2.782 -1.61 -0.06", "N12 0.370 -2.100 -2.781 -1.61 -0.06", "Ga13 1.967 -2.980 -2.073 +1.62 -0.03", "Ga14 3.569 -0.212 -2.076 +1.62 -0.03", "Ga15 3.575 -2.063 0.487 +1.62 -0.02", "Ga16 0.352 -0.204 3.107 +1.61 +0.08", "N17 -1.196 0.692 -2.701 -1.61 +0.27", "N18 1.955 2.517 -0.153 -1.61 +0.17", "N19 1.951 0.691 2.430 -1.61 +0.17"]}, "references": {"O_N(+1)": "One O lies on a 4-fold site of N, with 4 Ga at 2.03 to 2.04 Å.", "Sn_Ga(+1)": "One Sn lies on a 4-fold site of Ga, with 4 N at 2.04 to 2.05 Å."}, "primitive_cell_Å": ["3.1839 0.0000 0.0000", "-1.5920 2.7574 0.0000", "0.0000 0.0000 5.1846"], "supercell_matrix": [[3, -1, 1], [-2, -3, 2], [1, -2, -2]], "nearest_image_Å": 12.6}, "run_times": ["r²SCAN relaxation in VASP, with core levels and a triplet's single point, 3 runs (156 atoms): 864 to 1,414 s each on 16 vCPUs (AMD EPYC, Intel Xeon).", "r²SCAN relaxation of the perfect cell in VASP, with core levels (156 atoms): 701 s on 16 vCPUs (AMD EPYC).", "r²SCAN single point in VASP, and its Bader charges in critic2, 4 runs (156 atoms): 605 to 939 s each on 16 vCPUs (AMD EPYC).", "r²SCAN single points without a core hole and with each, in VASP, from a semilocal warm-up, 5 runs (156 atoms): 970 to 1,686 s each on 16 vCPUs (AMD EPYC, Intel Xeon).", "HSE06 single point without a core hole, in VASP, from a semilocal warm-up, 4 runs (156 atoms): 2,531 to 3,015 s each on 16 vCPUs (AMD EPYC, Intel Xeon).", "HSE06 single point with a core hole, in VASP, from a semilocal warm-up, 7 runs (156 atoms): 1,786 to 3,737 s each on 16 vCPUs (AMD EPYC, Intel Xeon).", "PBEsol single points without a core hole and with each, in VASP, from a semilocal warm-up, 5 runs (156 atoms): 486 to 1,338 s each on 16 vCPUs (AMD EPYC).", "PBEsol single point without a core hole, in VASP, from a semilocal warm-up (156 atoms): 181 s on 16 vCPUs (Intel Xeon)."]}